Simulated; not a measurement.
{"material": "amorphous SiO₂/largely crystalline HfO₂ with an oxide layer of 50% Lu and 50% Pm", "family": "dipole layers between amorphous silica and largely crystalline hafnia", "design": {"dopant": "Lu", "codopant": "Pm", "share": 50}, "added_cations_1e14_per_cm2": {"Lu": 3.63, "Pm": 3.63}, "method": "Learned potentials made this structure. NEP89 quenched the two films, and PET-MAD relaxed them, and then, with every mass set to 25 u, melted the middle of the stack at 5000 K, held it at 3200 K for 4.5 ps, cooled it to 1400 K in 9 ps and then to 100 K, and relaxed it. r²SCAN in our DFT code at 500 eV (PAW, Γ point, dipole correction) then relaxed it for up to 12 steps, towards 0.12 eV/Å. Atoms tagged 0 stayed where the potentials put them, and those tagged 2 moved as one body. The undoped stacks' and crystalline oxides' values were calculated beforehand in our DFT code, with the same PAW files. A threshold shift is the vacuum step of a blank, which is the same stack with a layer of HfO₂, less this stack's. The learned potential is poor for open 4f shells, so it melted La in place of Pm, and only the DFT relaxation tells the two apart. There Pm is trivalent, with its 4f electrons held in the core, so their levels are left out of the gap.", "check_against_measurements": "This method missed its check: for six elements, differences between mean shifts were 0.32 V off, where 0.25 was allowed and predicting no change gives 0.44. That supports a large change's direction, and not its size. The other quantities are unchecked. No measured shift was compared for Lu. No measured shift was compared for Pm.", "limits": "There is no silicon channel, gate metal or fixed charge, and the layer was put at the interface by hand. The potentials have no explicit long-range electrostatics. PET-MAD's energies favour large dipoles more than r²SCAN's do, so it probably exaggerates differences between layers. The slab's free faces can set its gap. The melt's height is fixed by an assumed volume for each oxide, which the added thickness mostly repeats.", "note": "This is one small glass. Its step scatters from glass to glass by 0.6 to 1.2 V, depending on the layer, so only the mean of many is a prediction. A state's shares are as our DFT code divides it among the atoms, and another division would give other shares.", "caution": "Some of these results are doubtful; see the notes after them.", "zero_of_the_shifts": "The blank only adds HfO₂ to HfO₂, which should shift nothing, yet its vacuum step lies 0.26 ± 0.05 V from that of the stack with no layer, for an unknown cause. So the zero of these shifts is unsure by about that much, and those from the blank were mostly more negative than the measured ones.", "threshold_shift_of_all_cells_V": {"mean": -0.48, "standard_error": 0.073, "cells": 127, "mean_from_the_stack_with_no_layer": -0.215}, "r2SCAN": {"vacuum_step_hafnia_less_silica_eV": -0.952, "slab_gap_eV": 3.806, "highest_filled_state_shares": {"O": 0.94, "Si": 0.0, "Hf": 0.06, "Pm": 0.0, "Lu": 0.0}, "lowest_empty_state_shares": {"O": 0.43, "Si": 0.01, "Hf": 0.55, "Pm": 0.01, "Lu": 0.0}, "threshold_shift_V": -0.656, "largest_force_left_eV_per_angstrom": 0.108, "dopants": {"Lu": {"effective_coordination_number": 4.71, "oxygen_bond_angstrom": 2.18, "share_of_its_oxygens_on_Si": 0.62, "share_of_its_oxygens_on_Hf": 0.31}, "Pm": {"effective_coordination_number": 4.75, "oxygen_bond_angstrom": 2.34, "share_of_its_oxygens_on_Si": 0.43, "share_of_its_oxygens_on_Hf": 0.52}}, "Si_O_Si_bridges": 41, "oxygens_on_one_Si": 14, "O_O_bonds": 0}, "structure_from_the_learned_potentials": {"cell_angstrom": [10.5, 10.5, 29.0], "elements": "O O O Si O Si O Si O O O Si Si O Si O Si O O Si O O O Si Si O O O Si Si O Si O Si O Si O Si O Si O O Si O Si O O O O Si O O O O O O O O O O Si O Si O Si O O O O O Si O Hf Hf O Hf O O O O O O Hf O Hf Hf O Hf O Hf O O O O O Hf Hf Hf O O Hf O Hf O O O O Hf Hf O O O Hf O O O Hf O O Hf O O O Hf O O O O O O Hf O Hf O O O Hf O O Hf O O Hf O Pm O O O Lu O O O O Pm Lu O Lu Pm O O O Lu Pm O", "tags": "11101001101000111110100100000011100101010110010010110101001111001000111022211212212212111122111211121212112121212212112221222121211121221212122111111111111111111111", "positions_angstrom": [[2.451, 5.997, 9.884], [5.657, 5.616, 9.494], [4.439, 0.536, 9.705], [3.048, 6.274, 8.366], [6.657, 3.763, 14.128], [3.704, 4.766, 5.901], [3.866, 1.414, 7.412], [0.873, 5.519, 16.769], [9.332, 3.023, 14.55], [5.513, 8.206, 5.286], [8.349, 6.313, 14.518], [8.765, 9.824, 6.219], [5.03, 0.634, 8.228], [2.208, 0.648, 5.463], [4.562, 7.528, 13.207], [5.957, 8.254, 12.627], [5.62, 7.119, 8.901], [8.42, 8.383, 11.593], [8.374, 1.615, 9.785], [8.962, 6.721, 6.41], [7.081, 6.108, 11.569], [8.94, 5.704, 7.69], [10.147, 10.12, 5.375], [2.356, 6.065, 11.54], [7.987, 1.631, 8.206], [7.657, 6.452, 5.44], [0.04, 3.918, 8.847], [5.44, 9.821, 7.337], [5.764, 9.775, 5.73], [8.961, 4.293, 8.487], [3.265, 0.919, 11.988], [6.96, 7.713, 11.437], [2.328, 2.436, 9.939], [3.611, 1.467, 5.811], [2.461, 5.691, 5.298], [7.852, 2.677, 13.904], [8.666, 0.412, 7.409], [8.99, 1.844, 11.238], [1.766, 6.825, 7.545], [0.732, 10.316, 8.957], [6.324, 6.992, 7.484], [8.061, 4.439, 9.811], [3.051, 0.994, 10.428], [6.371, 1.542, 8.278], [6.106, 6.777, 5.878], [10.057, 9.502, 9.75], [8.414, 3.063, 7.557], [5.112, 5.533, 5.475], [1.977, 10.308, 9.995], [1.471, 6.856, 5.936], [6.343, 8.101, 9.974], [3.476, 7.247, 12.012], [4.819, 0.511, 5.135], [3.402, 3.059, 14.176], [8.879, 8.308, 6.815], [2.926, 4.637, 12.055], [3.632, 4.993, 7.522], [3.628, 3.132, 5.489], [0.974, 6.241, 12.368], [0.322, 1.37, 8.733], [9.66, 9.402, 11.326], [0.337, 8.978, 12.322], [1.202, 9.896, 5.881], [1.726, 8.403, 5.402], [6.665, 4.878, 10.54], [1.096, 9.805, 7.485], [4.09, 7.516, 8.565], [7.354, 10.024, 5.402], [9.189, 0.37, 11.9], [5.858, 3.732, 11.248], [0.74, 2.659, 9.611], [10.402, 6.494, 5.668], [4.172, 9.409, 23.431], [9.429, 9.404, 23.444], [5.319, 0.656, 23.865], [2.802, 9.413, 19.653], [2.276, 4.118, 20.074], [0.393, 2.404, 22.047], [1.102, 9.263, 14.868], [5.644, 5.908, 22.046], [5.315, 4.159, 23.861], [4.837, 5.753, 19.038], [4.168, 5.906, 23.431], [8.175, 2.404, 21.861], [6.767, 5.593, 15.326], [1.51, 0.656, 22.329], [7.333, 5.99, 18.303], [8.278, 9.321, 19.787], [5.263, 0.662, 16.61], [8.712, 5.869, 19.791], [0.396, 9.406, 22.048], [8.17, 5.908, 21.86], [1.704, 0.702, 20.176], [7.083, 4.091, 20.162], [4.239, 0.406, 19.607], [1.505, 7.655, 22.325], [5.908, 0.822, 18.512], [3.102, 2.253, 19.723], [6.827, 7.774, 20.217], [2.879, 0.661, 23.804], [0.525, 0.867, 18.188], [0.072, 7.65, 23.859], [2.943, 5.922, 19.582], [5.315, 7.656, 23.862], [10.081, 2.679, 18.443], [1.641, 9.626, 17.995], [8.133, 0.656, 23.822], [6.284, 4.19, 18.186], [4.17, 2.406, 23.433], [4.79, 2.747, 18.69], [2.918, 5.902, 21.842], [5.184, 4.494, 16.517], [1.506, 4.154, 22.326], [2.924, 9.417, 21.844], [4.02, 8.284, 18.469], [5.65, 9.409, 22.052], [8.606, 2.514, 19.845], [7.592, 1.154, 14.409], [2.875, 4.157, 23.8], [9.427, 2.402, 23.443], [0.39, 5.903, 22.043], [6.919, 9.442, 18.146], [8.13, 7.657, 23.817], [6.76, 4.157, 22.343], [0.072, 4.153, 23.861], [7.046, 0.651, 20.261], [2.922, 2.404, 21.843], [9.624, 4.231, 20.277], [2.876, 7.658, 23.794], [2.216, 2.012, 17.954], [5.906, 7.483, 18.376], [9.448, 7.733, 19.637], [9.424, 5.902, 23.442], [3.899, 8.659, 14.183], [8.129, 4.155, 23.817], [8.179, 9.414, 21.861], [9.577, 3.385, 16.631], [0.076, 0.653, 23.864], [7.328, 2.32, 18.224], [6.764, 0.657, 22.346], [9.498, 0.416, 19.458], [5.649, 2.406, 22.053], [6.76, 7.657, 22.343], [1.982, 7.614, 20.207], [6.649, 9.56, 15.287], [10.115, 1.212, 16.446], [0.977, 4.07, 15.958], [6.066, 7.372, 16.319], [10.11, 7.489, 14.022], [1.049, 1.21, 13.591], [5.067, 6.121, 13.894], [8.159, 2.694, 12.288], [8.746, 9.088, 14.739], [1.264, 3.451, 13.389], [2.126, 9.97, 13.082], [7.746, 4.211, 16.555], [4.763, 4.114, 12.964], [2.536, 8.236, 16.277], [10.471, 2.574, 11.079], [0.848, 6.686, 15.635], [10.015, 5.274, 17.603], [9.844, 0.396, 14.543], [3.822, 2.633, 16.274], [2.162, 5.954, 17.685]]}, "structure_after_r2SCAN": {"cell_angstrom": [10.5, 10.5, 29.0], "elements": "O O O Si O Si O Si O O O Si Si O Si O Si O O Si O O O Si Si O O O Si Si O Si O Si O Si O Si O Si O O Si O Si O O O O Si O O O O O O O O O O Si O Si O Si O O O O O Si O Hf Hf O Hf O O O O O O Hf O Hf Hf O Hf O Hf O O O O O Hf Hf Hf O O Hf O Hf O O O O Hf Hf O O O Hf O O O Hf O O Hf O O O Hf O O O O O O Hf O Hf O O O Hf O O Hf O O Hf O Pm O O O Lu O O O O Pm Lu O Lu Pm O O O Lu Pm O", "tags": "11101001101000111110100100000011100101010110010010110101001111001000111022211212212212111122111211121212112121212212112221222121211121221212122111111111111111111111", "positions_angstrom": [[2.496, 5.94, 9.892], [5.644, 5.568, 9.455], [4.438, 0.504, 9.694], [3.048, 6.274, 8.366], [6.653, 3.409, 14.112], [3.704, 4.766, 5.901], [3.866, 1.414, 7.412], [1.011, 5.345, 16.665], [9.396, 2.73, 14.457], [5.513, 8.206, 5.286], [8.531, 6.001, 14.188], [8.765, 9.824, 6.219], [5.03, 0.634, 8.228], [2.208, 0.648, 5.463], [4.695, 7.298, 13.221], [6.063, 8.101, 12.658], [5.613, 7.082, 8.899], [8.482, 8.248, 11.492], [8.411, 1.569, 9.758], [8.962, 6.721, 6.41], [7.083, 5.998, 11.522], [8.94, 5.704, 7.69], [10.147, 10.12, 5.375], [2.418, 5.928, 11.548], [7.987, 1.631, 8.206], [7.657, 6.452, 5.44], [0.04, 3.918, 8.847], [5.44, 9.821, 7.337], [5.764, 9.775, 5.73], [8.961, 4.293, 8.487], [3.374, 0.95, 11.978], [7.014, 7.599, 11.406], [2.349, 2.442, 9.914], [3.611, 1.467, 5.811], [2.461, 5.691, 5.298], [7.9, 2.393, 13.832], [8.666, 0.412, 7.409], [9.045, 1.742, 11.203], [1.766, 6.825, 7.545], [0.758, 10.308, 8.962], [6.324, 6.992, 7.484], [8.06, 4.393, 9.798], [3.081, 1.022, 10.428], [6.371, 1.542, 8.278], [6.106, 6.777, 5.878], [10.103, 9.418, 9.682], [8.414, 3.063, 7.557], [5.112, 5.533, 5.475], [1.978, 10.33, 10.048], [1.471, 6.856, 5.936], [6.337, 8.042, 9.987], [3.551, 7.094, 12.065], [4.819, 0.511, 5.135], [3.418, 2.853, 14.209], [8.879, 8.308, 6.815], [2.934, 4.471, 12.053], [3.632, 4.993, 7.522], [3.628, 3.132, 5.489], [1.031, 6.122, 12.35], [0.346, 1.36, 8.734], [9.708, 9.282, 11.252], [0.393, 8.842, 12.225], [1.202, 9.896, 5.881], [1.726, 8.403, 5.402], [6.642, 4.797, 10.486], [1.096, 9.805, 7.485], [4.09, 7.516, 8.565], [7.354, 10.024, 5.402], [9.25, 0.249, 11.816], [5.849, 3.611, 11.136], [0.753, 2.658, 9.604], [10.402, 6.494, 5.668], [4.664, 9.218, 23.185], [9.921, 9.213, 23.198], [5.811, 0.465, 23.619], [3.252, 9.219, 19.392], [2.749, 3.91, 19.819], [0.885, 2.213, 21.801], [1.317, 9.14, 14.728], [6.137, 5.717, 21.8], [5.807, 3.968, 23.615], [5.229, 5.577, 18.853], [4.66, 5.714, 23.185], [8.667, 2.213, 21.614], [6.961, 5.391, 15.096], [2.002, 0.465, 22.083], [7.698, 5.846, 18.205], [8.728, 9.117, 19.533], [5.672, 0.495, 16.393], [9.247, 5.622, 19.506], [0.888, 9.215, 21.802], [8.662, 5.717, 21.614], [2.182, 0.531, 19.917], [7.569, 3.854, 19.919], [4.718, 0.176, 19.318], [1.997, 7.464, 22.079], [6.406, 0.649, 18.27], [3.578, 2.048, 19.474], [7.196, 7.717, 19.986], [3.371, 0.47, 23.558], [0.972, 0.717, 17.952], [0.564, 7.459, 23.613], [3.331, 5.738, 19.32], [5.807, 7.465, 23.616], [10.611, 2.526, 18.258], [2.042, 9.45, 17.771], [8.625, 0.465, 23.576], [6.683, 4.058, 18.017], [4.662, 2.214, 23.187], [5.306, 2.519, 18.497], [3.41, 5.712, 21.596], [5.467, 4.321, 16.415], [1.998, 3.963, 22.08], [3.416, 9.226, 21.598], [4.366, 8.037, 18.168], [6.142, 9.218, 21.806], [9.108, 2.297, 19.633], [7.694, 0.853, 14.28], [3.368, 3.966, 23.554], [9.919, 2.211, 23.197], [0.882, 5.712, 21.797], [7.344, 9.266, 17.866], [8.622, 7.466, 23.571], [7.252, 3.966, 22.096], [0.564, 3.962, 23.615], [7.53, 0.496, 19.998], [3.415, 2.213, 21.597], [10.097, 3.988, 20.153], [3.368, 7.467, 23.548], [2.727, 1.824, 17.666], [6.3, 7.318, 18.174], [9.881, 7.536, 19.43], [9.916, 5.711, 23.196], [4.158, 8.365, 14.322], [8.621, 3.964, 23.57], [8.671, 9.223, 21.615], [9.715, 3.086, 16.519], [0.568, 0.462, 23.618], [7.914, 2.176, 17.898], [7.257, 0.466, 22.1], [9.981, 0.217, 19.239], [6.141, 2.215, 21.807], [7.252, 7.466, 22.097], [2.42, 7.436, 19.974], [6.786, 9.292, 15.125], [10.365, 1.003, 16.305], [0.977, 3.953, 15.762], [6.452, 7.146, 16.115], [10.223, 7.27, 13.884], [1.051, 1.045, 13.371], [5.197, 5.84, 13.769], [8.14, 2.539, 12.225], [8.887, 8.839, 14.605], [1.358, 3.236, 13.427], [2.182, 9.869, 12.928], [8.021, 4.16, 16.361], [4.777, 3.819, 12.893], [2.646, 7.997, 16.132], [10.497, 2.535, 11.079], [0.905, 6.566, 15.595], [10.243, 5.1, 17.631], [9.947, 0.162, 14.431], [4.355, 2.39, 16.128], [2.392, 5.747, 17.471]]}, "notes_on_the_results": {"known_limit": "Where our DFT code holds a lanthanide's 4f shell in the core, it uses pslibrary's PAW files with an added f projector. That projector was set by agreement with VASP, so a repeat in VASP isn't wholly independent. "}, "run_times": ["melt and quench of 2 cells with the learned potential PET-MAD, 64 runs (164 atoms): 2,799 to 5,466 s each on 4 vCPUs (AMD EPYC, Intel Xeon).", "r²SCAN relaxation in our DFT code, 128 runs (164 atoms): 192 to 1,588 s each on 16 vCPUs (AMD EPYC, Intel Xeon).", "HSE06 single point in our DFT code, 4 runs (164 atoms): 889 to 1,066 s each on 16 vCPUs (Intel Xeon)."]}